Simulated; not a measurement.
{"formula": "La2Hf2O5Te2", "space_group": "I4/mmm", "property": "refractive index and optical absorption", "method": {"name": "r²SCAN with spin–orbit coupling, by independent particles, with the shift that would give HSE06's gap without the coupling, and without excitons, local fields or phonons", "program": "dft", "known_error": "In our tests it missed 15 measured gaps of compounds of Tl, Pb or Bi by 0.4 eV on average, mostly too low, and eight refractive indices were 4% too high."}, "notes": ["Each transition is smeared by 0.1 eV, which limits how well an onset is placed.", "Local fields would lower the index and the absorption most for light polarised perpendicular to its layers. In our tests on four layered semiconductors, that index less the one within the layers was 0.2 to 0.6 too high, so a large birefringence may be half the real one, and a small one many times too small or of the wrong sign. r²SCAN misplaces the f levels of La, so the transitions from or to them are unreliable.", "The onsets share the error of HSE06's gap. In our tests on 150 semiconductors to which it gave 1 to 4 eV, HSE06 missed the measured gap by 0.3 eV on average, and was up to about 1 eV too narrow in ionic ones.", "The remaining notes are on the crystal's structure and ground state.", "The gap in r²SCAN+rVV10 is typically 20 to 30% too narrow, by our tests.", "With spin–orbit coupling a gap in r²SCAN+rVV10 is usually too narrow, so it needn't be nearer the real one than the gap without."], "caution": "Some of these results are doubtful; see the notes after them.", "structure": {"cell": {"a": 4.088, "c": 26.786}, "sites": [["La", "4e", 0, 0, 0.3509], ["Hf", "4e", 0, 0, 0.0719], ["O", "2a", 0, 0, 0], ["O", "8g", 0, 0.5, 0.0897], ["Te", "4e", 0, 0, 0.1998]], "relaxed_in": "r²SCAN+rVV10", "starting_structure": "a calculated one from the Alexandria database"}, "values": {"refractive_index_at_long_wavelengths": 2.48, "electronic_permittivity": 6.16, "refractive_index_at_589_nm": 2.72, "refractive_index_at_589_nm_by_polarisation": {"across c": 2.76, "along c": 2.63}, "birefringence_at_long_wavelengths": 0.059, "birefringence_at_589_nm": 0.136, "abbe_number": null, "onset_of_direct_absorption_at_1_per_μm_eV": 1.93, "onset_above_band_gap_eV": 0.16, "onset_of_direct_absorption_at_10_per_μm_eV": 3.25, "direct_absorption_at_589_nm_per_μm": 2.2, "efficiency_of_an_ideal_solar_cell_0.5_μm_thick_by_direct_absorption_percent": 21.5}, "ground_state": {"method": "r²SCAN+rVV10", "program": "dft", "energy_above_hull_meV_per_atom": 104, "magnetic_order": "none"}, "notes_on_the_results": {"notes": ["Every transition is moved up by 0.40 eV, which without the coupling would make the least direct gap 2.04 eV, as in HSE06. The coupling narrows r²SCAN's least direct gap by 0.27 eV, to 1.37 eV, which the shift makes 1.77 eV. It narrows r²SCAN's band gap by 0.27 eV, and the same change turns the 2.04 eV in HSE06 into 1.77 eV.", "The absorption at 589 nm is rough: near that height above the edge, a sum on this k-mesh without the coupling is up to 30% off the converged absorption. The absorption that is given below without the coupling is the converged one.", "Some polarisation reaches 1 per μm at 1.91 eV, and at 3.00 eV all of them do, a spread of 1.09 eV. By axis, it is first reached at 1.91 eV across c and 3.00 eV along c.", "Up to 9 eV, the mean ε₂, smoothed by 0.1 eV, has peaks of 7.4 at 4.3 eV and 6.1 at 7.2 eV.", "Light of 589 nm lies above the direct gap, so the index there is the real part of a complex one, which we haven't tested and which can change fast with the wavelength. The mean index rises by 0.1098 from 656 to 486 nm, for an Abbe number of 15.6, which doesn't count, since the crystal absorbs at or near those wavelengths.", "Sunlight (AM1.5G) offers 20.4 mA/cm² above the band gap of 1.77 eV, of which a film 500 nm thick on a mirror, with no reflection at its front, absorbs 15.9. With only the radiative loss of a perfect absorber with that gap, a film's efficiency would be 21.5%.", "Without the coupling, by the same functional and shift, absorption would reach 1 per μm at 2.16 eV, which is 0.12 eV above its band gap of 2.04 eV; the spread between polarisations would be 1.07 eV; at 589 nm the absorption would be 0.03 per μm and the index 2.76; a film's efficiency would be 18.4%."]}, "run_times": {"this_property": ["r²SCAN single point, 2 runs (11 atoms): 7 s (49 k-points) and 13 s (243 k-points) on 4 vCPUs (AMD EPYC).", "r²SCAN single point with band energies, 2 runs (11 atoms, 49 k-points): 9 s (bands at 3 k-points) and 15 s (bands at 45 k-points) on 4 vCPUs (AMD EPYC).", "HSE06 single point with band energies (11 atoms, 49 k-points, bands at 1 k-point): 14 s on 16 vCPUs (AMD EPYC).", "r²SCAN+SOC single point with band energies (11 atoms, 49 k-points, with a search for the band edges over many further k-points): 17 s on 16 vCPUs (AMD EPYC).", "r²SCAN+SOC single point with independent-particle optics (11 atoms, 144 k-points, 9,216-point k-mesh for the optics, 292 bands): 18 min on 16 vCPUs (AMD EPYC).", "r²SCAN single point with independent-particle optics (11 atoms, 144 k-points, 9,216-point k-mesh for the optics, 146 bands): 84 s on 16 vCPUs (AMD EPYC).", "r²SCAN single point with independent-particle optics (11 atoms, 100 k-points, 50-point k-mesh for the optics, 146 bands, k·p interpolation between the k-points): 62 s on 4 vCPUs (AMD EPYC).", "Together these used 5.3 vCPU-hours."]}}